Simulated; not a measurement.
{"formula": "La2AlRhO6", "space_group": "Fm-3m", "property": "lattice thermal conductivity", "of": {"temperature_K": 300}, "method": {"name": "harmonic phonons by finite displacements in r²SCAN", "program": "Our DFT code for the forces and phonopy 4.13 for the interpolation, with our own scripts for the force constants and sums", "known_error": "In our tests of r²SCAN, 11 of 136 crystals with a measured structure had an imaginary mode, and in 7 crystals whose lowest mode was at 20i to 73i cm⁻¹, VASP's lay within 9 cm⁻¹ of it."}, "notes": ["The remaining notes are on the crystal's structure and ground state.", "In our tests on compounds of Rh, Ir, Pd, Pt or Au with oxygen or a halogen, the gap in r²SCAN was typically 30 to 50% narrower than HSE06's, which may itself be too wide."], "caution": "Some of these results are doubtful; see the notes after them.", "structure": {"cell": {"a": 7.728}, "sites": [["La", "8c", 0.25, 0.25, 0.25], ["Al", "4a", 0, 0, 0], ["Rh", "4b", 0.5, 0.5, 0.5], ["O", "24e", 0.2415, 0, 0]], "relaxed_in": "r²SCAN", "starting_structure": "a calculated one from the Alexandria database"}, "values": {"conductivity_W_per_m_K": null}, "ground_state": {"method": "r²SCAN", "program": "our DFT code", "energy_above_hull_meV_per_atom": 66, "magnetic_order": "none"}, "notes_on_the_results": {"notes": ["No conductivity was calculated, since the Boltzmann equation needs every phonon to be real.", "There are imaginary modes at 5 of the 6 wavevectors that were calculated. The lowest calculated mode is 212i cm⁻¹ at Γ. It has 100% of its kinetic energy on O. O moves furthest. So the crystal would distort at 0 K, unless zero-point motion prevents it. Heat can make such a structure stable, which harmonic phonons can't show."]}, "run_times": {"this_property": ["Our DFT code, r²SCAN single point, 5 runs (10 atoms, 256 k-points): 12 to 57 s each on 4 vCPUs (Intel Xeon), summing to 3.9 min.", "Our DFT code, r²SCAN single point, 20 runs: from 22 s (20 atoms, 128 k-points) to 93 s (40 atoms, 64 k-points) on 16 vCPUs (Intel Xeon), summing to 15 min.", "Our DFT code, r²SCAN DFPT permittivity and Born charges with their ground state (10 atoms, 5×5×5 k-mesh, further k-points of its own for the field's response): 43 s on 4 vCPUs (Intel Xeon).", "phonopy, phonon spectrum and thermal properties from given force constants (10 atoms): 3 s on 4 vCPUs (Intel Xeon).", "phonopy, phonon density of states from given force constants (10 atoms): 3 s on 4 vCPUs (Intel Xeon).", "Together these used 4.3 vCPU-hours."]}}